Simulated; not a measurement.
{"formula": "Mg3SnBr8", "space_group": "R-3m", "property": "electric field gradients and quadrupole couplings", "method": {"name": "r²SCAN+rVV10", "program": "dft", "known_error": "In our tests on 74 crystals, 83 quadrupole couplings of various elements lay typically 10% from the measured ones, and within 25% four times in five, though small ones can be far off."}, "notes": ["The gradients are for atoms at rest. Vzz is the tensor's principal value of largest size. A coupling is the size of eQVzz/h, for the isotope's tabulated quadrupole moment Q (Stone, IAEA, INDC(NDS)-0833, 2021). A site's number counts its element's sites in the structure's order.", "Spin–orbit coupling is left out, which can move the gradients at and beside Sn. In our tests it moved some heavy elements' by next to nothing, and Bi's in Bi₂Se₃ by over half.", "The remaining notes are on the crystal's structure and ground state.", "The gap of a halide in r²SCAN+rVV10 is typically 25 to 35% too narrow, by our tests."], "caution": "Some of these results are doubtful; see the notes after them.", "values": {"sites": {"Mg": {"Vzz_1e21_V_per_m2": 0.36, "asymmetry": 0.99, "isotope": "25Mg", "quadrupole_coupling_size_MHz": 1.74, "highest_NQR_line_MHz": 0.461}, "Sn": {"Vzz_1e21_V_per_m2": 2.36, "asymmetry": 0.0}, "Br1": {"Vzz_1e21_V_per_m2": -7.06, "asymmetry": 0.0, "Vzz_axis": "along c", "isotope": "79Br", "quadrupole_coupling_size_MHz": 52.7, "highest_NQR_line_MHz": 26.4}, "Br2": {"Vzz_1e21_V_per_m2": -4.09, "asymmetry": 0.85, "Vzz_axis": "at 48° to its shortest bond (to Mg)", "isotope": "79Br", "quadrupole_coupling_size_MHz": 30.5, "highest_NQR_line_MHz": 17.0}}}, "structure": {"cell": {"a": 7.956, "c": 18.833}, "sites": [["Mg", "9d", 0.5, 0, 0.5], ["Sn", "3b", 0, 0, 0.5], ["Br", "6c", 0, 0, 0.2458], ["Br", "18h", 0.1532, 0.8468, 0.0852]], "relaxed_in": "r²SCAN+rVV10", "starting_structure": "a calculated one from the Alexandria database"}, "ground_state": {"method": "r²SCAN+rVV10", "program": "dft", "energy_above_hull_meV_per_atom": 41, "magnetic_order": "none"}, "notes_on_the_results": {"notes": ["By Löwdin's projections, Br1's p orbital along the axis of Vzz holds 1.93 electrons, and the two across it 1.89 each on average; Br2's p orbital along the axis of Vzz holds 1.90 electrons, and the two across it 1.83 each on average. These counts move charge from anions to cations, so they compare only between sites with like neighbours, and to about 0.03 electron. In our tests an imbalance of under 0.2 electron followed the gradient poorly.", "Where the asymmetry is near 1, Vzz's sign and axis say little.", "The remaining notes are on the crystal's structure and ground state.", "The crystal's relaxation began in space group C2/m with 12 atoms in the primitive cell, and ended within 0.03 Å of the higher symmetry of space group R-3m."]}, "run_times": {"this_property": ["r²SCAN+rVV10 single point with electric field gradients (12 atoms, 5×5×5 k-mesh): 5 s on 16 vCPUs (AMD EPYC).", "r²SCAN+rVV10 single point (12 atoms, 5×5×5 k-mesh): 16 s on 16 vCPUs (Intel Xeon).", "Together these used 5.6 vCPU-minutes."]}}